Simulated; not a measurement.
{"formula": "MoB2O6", "space_group": "C2", "property": "electric field gradients and quadrupole couplings", "method": {"name": "r²SCAN", "program": "dft", "known_error": "In our tests on 74 crystals, 83 quadrupole couplings of various elements lay typically 10% from the measured ones, and within 25% four times in five, though small ones can be far off."}, "notes": ["The gradients are for atoms at rest. Vzz is the tensor's principal value of largest size. A coupling is the size of eQVzz/h, for the isotope's tabulated quadrupole moment Q (Stone, IAEA, INDC(NDS)-0833, 2021). A site's number counts its element's sites in the structure's order.", "The remaining notes are on the crystal's structure and ground state.", "In a wide-gap oxide of Ti, V, Nb, Ta, Mo or W, the gap in r²SCAN is typically 0 to 15% below the measured edge of absorption, by our tests."], "values": {"sites": {"Mo": {"Vzz_1e21_V_per_m2": 4.31, "asymmetry": 0.33, "isotope": "95Mo", "quadrupole_coupling_size_MHz": 2.29, "highest_NQR_line_MHz": 0.674}, "B": {"Vzz_1e21_V_per_m2": -1.37, "asymmetry": 0.59, "Vzz_axis": "at 35° to its shortest bond (to O)", "isotope": "11B", "quadrupole_coupling_size_MHz": 1.35, "highest_NQR_line_MHz": 0.711}, "O1": {"Vzz_1e21_V_per_m2": 6.87, "asymmetry": 0.05, "isotope": "17O", "quadrupole_coupling_size_MHz": 4.25, "highest_NQR_line_MHz": 1.27}, "O2": {"Vzz_1e21_V_per_m2": 5.93, "asymmetry": 0.15, "isotope": "17O", "quadrupole_coupling_size_MHz": 3.67, "highest_NQR_line_MHz": 1.1}, "O3": {"Vzz_1e21_V_per_m2": 10.4, "asymmetry": 0.34, "isotope": "17O", "quadrupole_coupling_size_MHz": 6.41, "highest_NQR_line_MHz": 1.88}}}, "structure": {"cell": {"a": 8.753, "b": 4.339, "c": 5.11, "beta": 91.14}, "sites": [["Mo", "2a", 0, 0, 0], ["B", "4c", 0.2426, 0.3461, 0.3737], ["O", "4c", 0.1006, 0.2436, 0.2196], ["O", "4c", 0.1281, 0.7688, 0.8231], ["O", "4c", 0.2368, 0.6698, 0.3992]], "relaxed_in": "r²SCAN", "starting_structure": "a calculated one from the Open Quantum Materials Database"}, "ground_state": {"method": "r²SCAN", "program": "dft", "energy_above_hull_meV_per_atom": 71, "magnetic_order": "none"}, "notes_on_the_results": {"notes": ["By Löwdin's projections, B's p orbital along the axis of Vzz holds 0.61 electrons, and the two across it 0.56 each on average. These counts move charge from anions to cations, so they compare only between sites with like neighbours, and to about 0.03 electron. In our tests an imbalance of under 0.2 electron followed the gradient poorly."]}, "run_times": {"this_property": ["r²SCAN single point with electric field gradients (9 atoms, 480 k-points): 15 s on 4 vCPUs (AMD EPYC).", "r²SCAN single point (9 atoms, 480 k-points): 23 s on 4 vCPUs (AMD EPYC).", "Together these used 2.5 vCPU-minutes."]}}